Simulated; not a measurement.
{"series": "A free film of a compound in the phase monoclinic (P2₁/c) with (001) faces, 6 layers of cations thick, in a 2×1 cell, at its crystal's own lattice, bare, doped with 1 × (1 Ta for the host's cation and 1 N for O) in the cell", "what_changes": "the compound", "about": "These values are gathered from the members' own records, and the series may have further members that aren't given here. A pair of members is compared in the methods that have both. The methods disagree on it if two put it in opposite orders, each by more than any stated margin, and it's otherwise too close to tell if one is within that margin. Signs are counted likewise. A percentage is null where the mean size is within the margin. Agreement between methods doesn't show that they're right.", "quantities": [{"quantity": "the segregation energy from the second to the top layer, in eV for each atom of the first-named dopant", "methods_and_checks": ["Single points, in VASP unless another code is named, on r²SCAN+rVV10 structures that the learned potential PET-MAD searched, at 0 K with static nuclei. One-shot HSE06 is HSE06's energy and levels on r²SCAN+rVV10's orbitals, without self-consistency. Each member is in the lowest form that was found to keep its phase and its dopants' depth, and their sites in those needn't be alike. r²SCAN+rVV10's segregation energies, against 4 estimated from annealed surfaces (Y in ZrO2 and Al2O3, Ca in MgO and Mg in Al2O3): 143% off on average (our mark is 50%), and 3 are too large in size; 4 of 4 have the right sign. This missed our marks. Their trends across dopants, and the solution energies, are unchecked. A search with twice the effort, from another seed, found a lower form, by over 0.05 eV a cell, in 3 of 35 of the dopants' depths that keep their phase. The largest gain was 1.05 eV a cell, or 70% of their mean solution energy."], "members": [{"member": "HfO2", "note": "Its record lists doubts.", "r²SCAN+rVV10": -0.536, "r²SCAN": -0.536, "PBEsol": -0.521, "LDA": -0.541, "one-shot HSE06": -0.54}, {"member": "ZrO2", "note": "Its record lists doubts.", "r²SCAN+rVV10": -0.467, "r²SCAN": -0.444, "PBEsol": -0.527, "LDA": -0.597, "one-shot HSE06": -0.442}, {"member": "Hf0.5Zr0.5O2", "note": "Its record lists doubts.", "r²SCAN+rVV10": -0.584, "r²SCAN": -0.544, "PBEsol": -0.617, "LDA": -0.695, "one-shot HSE06": -0.519}], "agreement": {"margin": 0.03, "all methods": {"on_each_member's_sign": {"agree": 3, "disagree": 0}, "on_each_pair's_order": {"agree": 1, "disagree": 1, "too_close_to_tell": 1}}, "r²SCAN against r²SCAN+rVV10": {"on_each_member's_sign": {"agree": 3, "disagree": 0}, "on_each_pair's_order": {"agree": 2, "disagree": 0, "too_close_to_tell": 1}, "mean_difference": 0.021, "mean_absolute_difference_as_percent_of_the_mean_size": 4.0, "mean_absolute_difference_in_changes_between_members_as_percent_of_their_mean_size": 34.2}, "PBEsol against r²SCAN+rVV10": {"on_each_member's_sign": {"agree": 3, "disagree": 0}, "on_each_pair's_order": {"agree": 2, "disagree": 0, "too_close_to_tell": 1}, "mean_difference": -0.026, "mean_absolute_difference_as_percent_of_the_mean_size": 6.8, "mean_absolute_difference_in_changes_between_members_as_percent_of_their_mean_size": 64.1}, "LDA against r²SCAN+rVV10": {"on_each_member's_sign": {"agree": 3, "disagree": 0}, "on_each_pair's_order": {"agree": 2, "disagree": 1}, "mean_difference": -0.082, "mean_absolute_difference_as_percent_of_the_mean_size": 15.5, "mean_absolute_difference_in_changes_between_members_as_percent_of_their_mean_size": 106.8}, "one-shot HSE06 against r²SCAN+rVV10": {"on_each_member's_sign": {"agree": 3, "disagree": 0}, "on_each_pair's_order": {"agree": 2, "disagree": 0, "too_close_to_tell": 1}, "mean_difference": 0.0287, "mean_absolute_difference_as_percent_of_the_mean_size": 5.9, "mean_absolute_difference_in_changes_between_members_as_percent_of_their_mean_size": 59.0}}}, {"quantity": "the solution energy in the top layer, against the dopants' and the host's own compounds, in eV for each atom of the first-named dopant", "methods_and_checks": ["Single points, in VASP unless another code is named, on r²SCAN+rVV10 structures that the learned potential PET-MAD searched, at 0 K with static nuclei. One-shot HSE06 is HSE06's energy and levels on r²SCAN+rVV10's orbitals, without self-consistency. Each member is in the lowest form that was found to keep its phase and its dopants' depth, and their sites in those needn't be alike. r²SCAN+rVV10's segregation energies, against 4 estimated from annealed surfaces (Y in ZrO2 and Al2O3, Ca in MgO and Mg in Al2O3): 143% off on average (our mark is 50%), and 3 are too large in size; 4 of 4 have the right sign. This missed our marks. Their trends across dopants, and the solution energies, are unchecked. A search with twice the effort, from another seed, found a lower form, by over 0.05 eV a cell, in 3 of 35 of the dopants' depths that keep their phase. The largest gain was 1.05 eV a cell, or 70% of their mean solution energy."], "members": [{"member": "HfO2", "note": "Its record lists doubts.", "r²SCAN+rVV10": -0.103, "r²SCAN": -0.12, "PBEsol": -0.085, "LDA": -0.071, "one-shot HSE06": -0.1}, {"member": "ZrO2", "note": "Its record lists doubts.", "r²SCAN+rVV10": -0.099, "r²SCAN": -0.138, "PBEsol": -0.064, "LDA": -0.026, "one-shot HSE06": -0.122}, {"member": "Hf0.5Zr0.5O2", "note": "Its record lists doubts.", "r²SCAN+rVV10": -0.218, "r²SCAN": -0.23, "PBEsol": -0.29, "LDA": -0.295, "one-shot HSE06": -0.288}], "agreement": {"margin": 0.03, "all methods": {"on_each_member's_sign": {"agree": 2, "disagree": 0, "too_close_to_tell": 1}, "on_each_pair's_order": {"agree": 2, "disagree": 0, "too_close_to_tell": 1}}, "r²SCAN against r²SCAN+rVV10": {"on_each_member's_sign": {"agree": 3, "disagree": 0}, "on_each_pair's_order": {"agree": 2, "disagree": 0, "too_close_to_tell": 1}, "mean_difference": -0.0227, "mean_absolute_difference_as_percent_of_the_mean_size": 16.2, "mean_absolute_difference_in_changes_between_members_as_percent_of_their_mean_size": 22.7}, "PBEsol against r²SCAN+rVV10": {"on_each_member's_sign": {"agree": 3, "disagree": 0}, "on_each_pair's_order": {"agree": 2, "disagree": 0, "too_close_to_tell": 1}, "mean_difference": -0.00633, "mean_absolute_difference_as_percent_of_the_mean_size": 29.8, "mean_absolute_difference_in_changes_between_members_as_percent_of_their_mean_size": 89.9}, "LDA against r²SCAN+rVV10": {"on_each_member's_sign": {"agree": 2, "disagree": 0, "too_close_to_tell": 1}, "on_each_pair's_order": {"agree": 2, "disagree": 0, "too_close_to_tell": 1}, "mean_difference": 0.00933, "mean_absolute_difference_as_percent_of_the_mean_size": 43.3, "mean_absolute_difference_in_changes_between_members_as_percent_of_their_mean_size": 126.1}, "one-shot HSE06 against r²SCAN+rVV10": {"on_each_member's_sign": {"agree": 3, "disagree": 0}, "on_each_pair's_order": {"agree": 2, "disagree": 0, "too_close_to_tell": 1}, "mean_difference": -0.03, "mean_absolute_difference_as_percent_of_the_mean_size": 22.9, "mean_absolute_difference_in_changes_between_members_as_percent_of_their_mean_size": 61.3}}}, {"quantity": "the segregation energy from the middle to the top layer, in eV for each atom of the first-named dopant", "methods_and_checks": ["Single points, in VASP unless another code is named, on r²SCAN+rVV10 structures that the learned potential PET-MAD searched, at 0 K with static nuclei. One-shot HSE06 is HSE06's energy and levels on r²SCAN+rVV10's orbitals, without self-consistency. Each member is in the lowest form that was found to keep its phase and its dopants' depth, and their sites in those needn't be alike. r²SCAN+rVV10's segregation energies, against 4 estimated from annealed surfaces (Y in ZrO2 and Al2O3, Ca in MgO and Mg in Al2O3): 143% off on average (our mark is 50%), and 3 are too large in size; 4 of 4 have the right sign. This missed our marks. Their trends across dopants, and the solution energies, are unchecked. A search with twice the effort, from another seed, found a lower form, by over 0.05 eV a cell, in 3 of 35 of the dopants' depths that keep their phase. The largest gain was 1.05 eV a cell, or 70% of their mean solution energy."], "members": [{"member": "ZrO2", "note": "Its record lists doubts.", "r²SCAN+rVV10": -0.657, "r²SCAN": -0.67, "PBEsol": -0.616, "LDA": -0.629, "one-shot HSE06": -0.697}, {"member": "Hf0.5Zr0.5O2", "note": "Its record lists doubts.", "r²SCAN+rVV10": -0.722, "r²SCAN": -0.718, "PBEsol": -0.795, "LDA": -0.838, "one-shot HSE06": -0.814}], "agreement": {"margin": 0.03, "all methods": {"on_each_member's_sign": {"agree": 2, "disagree": 0}, "on_each_pair's_order": {"agree": 1, "disagree": 0}}, "r²SCAN against r²SCAN+rVV10": {"on_each_member's_sign": {"agree": 2, "disagree": 0}, "on_each_pair's_order": {"agree": 1, "disagree": 0}, "mean_difference": -0.0045, "mean_absolute_difference_as_percent_of_the_mean_size": 1.2, "mean_absolute_difference_in_changes_between_members_as_percent_of_their_mean_size": 26.2}, "PBEsol against r²SCAN+rVV10": {"on_each_member's_sign": {"agree": 2, "disagree": 0}, "on_each_pair's_order": {"agree": 1, "disagree": 0}, "mean_difference": -0.016, "mean_absolute_difference_as_percent_of_the_mean_size": 8.3, "mean_absolute_difference_in_changes_between_members_as_percent_of_their_mean_size": 175.4}, "LDA against r²SCAN+rVV10": {"on_each_member's_sign": {"agree": 2, "disagree": 0}, "on_each_pair's_order": {"agree": 1, "disagree": 0}, "mean_difference": -0.044, "mean_absolute_difference_as_percent_of_the_mean_size": 10.4, "mean_absolute_difference_in_changes_between_members_as_percent_of_their_mean_size": 221.5}, "one-shot HSE06 against r²SCAN+rVV10": {"on_each_member's_sign": {"agree": 2, "disagree": 0}, "on_each_pair's_order": {"agree": 1, "disagree": 0}, "mean_difference": -0.066, "mean_absolute_difference_as_percent_of_the_mean_size": 9.6, "mean_absolute_difference_in_changes_between_members_as_percent_of_their_mean_size": 80.0}}}, {"quantity": "the segregation energy from the middle to the second layer, in eV for each atom of the first-named dopant", "methods_and_checks": ["Single points, in VASP unless another code is named, on r²SCAN+rVV10 structures that the learned potential PET-MAD searched, at 0 K with static nuclei. One-shot HSE06 is HSE06's energy and levels on r²SCAN+rVV10's orbitals, without self-consistency. Each member is in the lowest form that was found to keep its phase and its dopants' depth, and their sites in those needn't be alike. r²SCAN+rVV10's segregation energies, against 4 estimated from annealed surfaces (Y in ZrO2 and Al2O3, Ca in MgO and Mg in Al2O3): 143% off on average (our mark is 50%), and 3 are too large in size; 4 of 4 have the right sign. This missed our marks. Their trends across dopants, and the solution energies, are unchecked. A search with twice the effort, from another seed, found a lower form, by over 0.05 eV a cell, in 3 of 35 of the dopants' depths that keep their phase. The largest gain was 1.05 eV a cell, or 70% of their mean solution energy."], "members": [{"member": "ZrO2", "note": "Its record lists doubts.", "r²SCAN+rVV10": -0.19, "r²SCAN": -0.226, "PBEsol": -0.088, "LDA": -0.031, "one-shot HSE06": -0.254}, {"member": "Hf0.5Zr0.5O2", "note": "Its record lists doubts.", "r²SCAN+rVV10": -0.137, "r²SCAN": -0.174, "PBEsol": -0.178, "LDA": -0.143, "one-shot HSE06": -0.296}], "agreement": {"margin": 0.03, "all methods": {"on_each_member's_sign": {"agree": 2, "disagree": 0}, "on_each_pair's_order": {"agree": 0, "disagree": 1}}, "r²SCAN against r²SCAN+rVV10": {"on_each_member's_sign": {"agree": 2, "disagree": 0}, "on_each_pair's_order": {"agree": 1, "disagree": 0}, "mean_difference": -0.0365, "mean_absolute_difference_as_percent_of_the_mean_size": 22.3, "mean_absolute_difference_in_changes_between_members_as_percent_of_their_mean_size": 1.9}, "PBEsol against r²SCAN+rVV10": {"on_each_member's_sign": {"agree": 2, "disagree": 0}, "on_each_pair's_order": {"agree": 0, "disagree": 1}, "mean_difference": 0.0305, "mean_absolute_difference_as_percent_of_the_mean_size": 43.7, "mean_absolute_difference_in_changes_between_members_as_percent_of_their_mean_size": 269.8}, "LDA against r²SCAN+rVV10": {"on_each_member's_sign": {"agree": 2, "disagree": 0}, "on_each_pair's_order": {"agree": 0, "disagree": 1}, "mean_difference": 0.0765, "mean_absolute_difference_as_percent_of_the_mean_size": 50.5, "mean_absolute_difference_in_changes_between_members_as_percent_of_their_mean_size": 311.3}, "one-shot HSE06 against r²SCAN+rVV10": {"on_each_member's_sign": {"agree": 2, "disagree": 0}, "on_each_pair's_order": {"agree": 0, "disagree": 1}, "mean_difference": -0.111, "mean_absolute_difference_as_percent_of_the_mean_size": 68.2, "mean_absolute_difference_in_changes_between_members_as_percent_of_their_mean_size": 179.2}}}, {"quantity": "the solution energy in the middle, against the dopants' and the host's own compounds, in eV for each atom of the first-named dopant", "methods_and_checks": ["Single points, in VASP unless another code is named, on r²SCAN+rVV10 structures that the learned potential PET-MAD searched, at 0 K with static nuclei. One-shot HSE06 is HSE06's energy and levels on r²SCAN+rVV10's orbitals, without self-consistency. Each member is in the lowest form that was found to keep its phase and its dopants' depth, and their sites in those needn't be alike. r²SCAN+rVV10's segregation energies, against 4 estimated from annealed surfaces (Y in ZrO2 and Al2O3, Ca in MgO and Mg in Al2O3): 143% off on average (our mark is 50%), and 3 are too large in size; 4 of 4 have the right sign. This missed our marks. Their trends across dopants, and the solution energies, are unchecked. A search with twice the effort, from another seed, found a lower form, by over 0.05 eV a cell, in 3 of 35 of the dopants' depths that keep their phase. The largest gain was 1.05 eV a cell, or 70% of their mean solution energy."], "members": [{"member": "ZrO2", "note": "Its record lists doubts.", "r²SCAN+rVV10": 0.558, "r²SCAN": 0.532, "PBEsol": 0.552, "LDA": 0.603, "one-shot HSE06": 0.575}, {"member": "Hf0.5Zr0.5O2", "note": "Its record lists doubts.", "r²SCAN+rVV10": 0.504, "r²SCAN": 0.488, "PBEsol": 0.505, "LDA": 0.544, "one-shot HSE06": 0.526}], "agreement": {"margin": 0.03, "all methods": {"on_each_member's_sign": {"agree": 2, "disagree": 0}, "on_each_pair's_order": {"agree": 1, "disagree": 0}}, "r²SCAN against r²SCAN+rVV10": {"on_each_member's_sign": {"agree": 2, "disagree": 0}, "on_each_pair's_order": {"agree": 1, "disagree": 0}, "mean_difference": -0.021, "mean_absolute_difference_as_percent_of_the_mean_size": 4.0, "mean_absolute_difference_in_changes_between_members_as_percent_of_their_mean_size": 18.5}, "PBEsol against r²SCAN+rVV10": {"on_each_member's_sign": {"agree": 2, "disagree": 0}, "on_each_pair's_order": {"agree": 1, "disagree": 0}, "mean_difference": -0.0025, "mean_absolute_difference_as_percent_of_the_mean_size": 0.7, "mean_absolute_difference_in_changes_between_members_as_percent_of_their_mean_size": 13.0}, "LDA against r²SCAN+rVV10": {"on_each_member's_sign": {"agree": 2, "disagree": 0}, "on_each_pair's_order": {"agree": 1, "disagree": 0}, "mean_difference": 0.0425, "mean_absolute_difference_as_percent_of_the_mean_size": 8.0, "mean_absolute_difference_in_changes_between_members_as_percent_of_their_mean_size": 9.3}, "one-shot HSE06 against r²SCAN+rVV10": {"on_each_member's_sign": {"agree": 2, "disagree": 0}, "on_each_pair's_order": {"agree": 1, "disagree": 0}, "mean_difference": 0.0195, "mean_absolute_difference_as_percent_of_the_mean_size": 3.7, "mean_absolute_difference_in_changes_between_members_as_percent_of_their_mean_size": 9.3}}}]}